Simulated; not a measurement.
{"formula": "Rb3PmEr2S6", "space_group": "C2/m", "property": "refractive index and optical absorption", "method": {"name": "r²SCAN+rVV10 by independent particles, moved to HSE06's gap, without excitons, local fields, phonons or spin–orbit coupling", "program": "our DFT code", "known_error": "We have no test with 4f electrons held in the core, and in our tests on 54 other crystals with direct gaps over 1.2 eV, it missed the refractive index measured below the gap by 3% on average."}, "notes": ["The 4f electrons of Pm and Er are held in the core, so every transition from or to them is missing, and the real crystal can absorb light below these onsets.", "The onsets share the error of HSE06's gap. In our tests on six semiconductors with 4f electrons in the core, HSE06's gap was narrower than the measured one, mostly an edge of absorption, by 0.35 eV on average and by up to 0.6.", "Coordinates of k are in the reciprocal axes of the conventional cell.", "The remaining notes are on the crystal's structure and ground state.", "Pm and Er are calculated as trivalent, with their 4f electrons held in the core, so those moments and levels are left out. Their PAW files are pslibrary's, regenerated with an added f projector that was set by agreement with VASP.", "The gap in r²SCAN+rVV10 is usually too narrow, but the 4f levels that are left out, above all Pr's and Tb's, can really lie inside a wide gap, and make the real one narrower still."], "values": {"refractive_index_at_long_wavelengths": 2.15, "electronic_permittivity": 4.63, "refractive_index_at_589_nm": 2.25, "refractive_index_at_589_nm_by_polarisation": {"perpendicular to the ab plane": 2.17, "along b": 2.29, "along a": 2.29}, "birefringence_at_long_wavelengths": 0.089, "birefringence_at_589_nm": 0.113, "abbe_number": 15, "onset_of_direct_absorption_at_1_per_μm_eV": 3.81, "onset_above_band_gap_eV": 0.63, "onset_of_direct_absorption_at_10_per_μm_eV": 3.9, "direct_absorption_at_589_nm_per_μm": 0, "efficiency_of_an_ideal_solar_cell_0.5_μm_thick_by_direct_absorption_percent": 0.3}, "structure": {"cell": {"a": 7.019, "b": 12.157, "c": 7.964, "beta": 107.1}, "sites": [["Rb", "2a", 0, 0, 0], ["Rb", "4g", 0, 0.3352, 0], ["Pm", "2d", 0, 0.5, 0.5], ["Er", "4h", 0, 0.1668, 0.5], ["S", "4i", 0.2218, 0, 0.6937], ["S", "8j", 0.2362, 0.3286, 0.6944]], "relaxed_in": "r²SCAN+rVV10", "starting_structure": "a calculated one from the Alexandria database"}, "ground_state": {"method": "r²SCAN+rVV10", "program": "our DFT code", "energy_above_hull_meV_per_atom": 4, "magnetic_order_without_4f_moments": "none"}, "notes_on_the_results": {"notes": ["Every transition is moved up by 0.63 eV, which makes the least direct gap 3.57 eV, as in HSE06. The band gap in HSE06 is 3.18 eV, and without phonons nothing is absorbed between the two.", "The transition across r²SCAN+rVV10's least direct gap, at a point near k = (0.49, 0.35, −0.47), is weak: its Kane energy 2|p|²/m is 0.02 eV, as a mean over polarisations. The first transition at that point whose mean Kane energy is 1 eV or more lies 0.32 eV higher.", "The polarisations' onsets lie close together: their spread, from where one reaches 1 per μm to where all do, is 0.02 eV.", "Up to 11 eV, the mean ε₂, smoothed by 0.1 eV, has peaks of 6.7 at 4.6 eV, 7.6 at 7.1 eV and 3.4 at 10.1 eV.", "Sunlight (AM1.5G) offers 1.1 mA/cm² above the band gap of 3.18 eV, of which a film 500 nm thick on a mirror, with no reflection at its front, absorbs 0.1 by direct transitions. With only the radiative loss of a perfect absorber with that gap, a film's efficiency would be 0.3%. With so indirect a gap a real film also absorbs with a phonon's help, as silicon does, and could be far more efficient."]}, "run_times": {"this_property": ["Our DFT code, HSE06 single point with band energies (12 atoms, 30 k-points, bands at 5 k-points): 3.5 min on 16 vCPUs (Intel Xeon).", "Our DFT code, r²SCAN+rVV10 single point with independent-particle optics (12 atoms, 60 k-points, 30-point k-mesh for the optics, 122 bands, k·p interpolation between the k-points): 2.7 min on 4 vCPUs (Intel Xeon).", "Our DFT code, r²SCAN+rVV10 single point with independent-particle optics (12 atoms, 60 k-points, 1 k-point for the optics, 41 empty bands): 66 s on 4 vCPUs (Intel Xeon).", "Together these used 71 vCPU-minutes."]}}